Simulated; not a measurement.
{"material": "amorphous SiO₂/largely crystalline HfO₂ with an oxide layer of 75% La and 25% Nb", "family": "dipole layers between amorphous silica and largely crystalline hafnia", "design": {"dopant": "Nb", "codopant": "La", "share": 75}, "added_cations_1e14_per_cm2": {"La": 5.44, "Nb": 1.81}, "method": "Learned potentials made this structure. NEP89 quenched the two films, and PET-MAD relaxed them, and then, with every mass set to 25 u, melted the middle of the stack at 5000 K, held it at 3200 K for 4.5 ps, cooled it to 1400 K in 9 ps and then to 100 K, and relaxed it. r²SCAN at 500 eV (PAW, Γ point, dipole correction) then relaxed it for up to 12 steps, towards 0.12 eV/Å. Atoms tagged 0 stayed where the potentials put them, and those tagged 2 moved as one body. The undoped stacks' and crystalline oxides' values were calculated beforehand in the DFT code, with the same PAW files. A threshold shift is the vacuum step of a blank, which is the same stack with a layer of HfO₂, less this stack's.", "check_against_measurements": "This method missed its check: for six elements, differences between mean shifts were 0.32 V off, where 0.25 was allowed and predicting no change gives 0.44. That supports a large change's direction, and not its size. The other quantities are unchecked. No measured shift was compared for Nb.", "limits": "There is no silicon channel, gate metal or fixed charge, and the layer was put at the interface by hand. The potentials have no explicit long-range electrostatics. PET-MAD's energies favour large dipoles more than r²SCAN's do, so it probably exaggerates differences between layers. The slab's free faces can set its gap. The melt's height is fixed by an assumed volume for each oxide, which the added thickness mostly repeats.", "note": "This is one small glass. Its step scatters from glass to glass by 0.6 to 1.2 V, depending on the layer, so only the mean of many is a prediction. A state's shares are as the DFT code divides it among the atoms, and another division would give other shares.", "zero_of_the_shifts": "The blank only adds HfO₂ to HfO₂, which should shift nothing, yet its vacuum step lies 0.26 ± 0.05 V from that of the stack with no layer, for an unknown cause. So the zero of these shifts is unsure by about that much, and those from the blank were mostly more negative than the measured ones.", "threshold_shift_of_all_cells_V": {"mean": -0.548, "standard_error": 0.065, "cells": 128, "mean_from_the_stack_with_no_layer": -0.283}, "r2SCAN": {"vacuum_step_hafnia_less_silica_eV": -0.529, "slab_gap_eV": 3.653, "highest_filled_state_shares": {"O": 0.95, "Si": 0.0, "Hf": 0.05, "La": 0.0, "Nb": 0.0}, "lowest_empty_state_shares": {"O": 0.34, "Si": 0.0, "Hf": 0.05, "La": 0.04, "Nb": 0.57}, "threshold_shift_V": -0.446, "largest_force_left_eV_per_angstrom": 0.106, "dopants": {"La": {"effective_coordination_number": 6.2, "oxygen_bond_angstrom": 2.451, "share_of_its_oxygens_on_Si": 0.27, "share_of_its_oxygens_on_Hf": 0.63}, "Nb": {"effective_coordination_number": 4.61, "oxygen_bond_angstrom": 1.91, "share_of_its_oxygens_on_Si": 0.11, "share_of_its_oxygens_on_Hf": 0.56}}, "Si_O_Si_bridges": 44, "oxygens_on_one_Si": 8, "O_O_bonds": 0}, "structure_from_the_learned_potentials": {"cell_angstrom": [10.5, 10.5, 30.0], "elements": "O O O O O O Si O Si Si Si O O O O O Si Si Si O O O O O O Si Si Si O O O Si O O O O Si O O O O Si O O O O Si Si O O Si Si O O Si O O O O O Si Si Si Si O O O Si O O O Si O O Hf O O Hf O Hf O O O Hf O Hf O O O O Hf O Hf Hf Hf Hf O O O O O O Hf O O O Hf O Hf O O O O Hf O O Hf Hf O O O Hf O O Hf O Hf O O O Hf Hf O O O Hf Hf O O O O Hf O O La La O O Nb O La O O O La O O O O O La O O O La Nb", "tags": "1011100110110100010100100110001000010111100100001000111100111110010101012111221222212211122121112112112221111211222212122112211221112212211122211111111111111111111111", "positions_angstrom": [[7.814, 2.645, 9.975], [5.072, 6.774, 6.679], [6.252, 5.178, 9.288], [8.057, 4.298, 12.003], [1.068, 8.235, 12.151], [7.881, 7.636, 6.342], [1.552, 8.604, 6.685], [5.028, 6.865, 10.391], [4.665, 5.373, 9.739], [4.148, 9.952, 6.517], [8.118, 0.045, 11.818], [4.688, 4.495, 13.448], [2.979, 3.093, 6.587], [3.358, 2.377, 12.435], [3.766, 5.393, 8.409], [9.77, 1.144, 8.774], [4.413, 2.364, 6.818], [5.671, 9.624, 13.499], [8.202, 1.289, 9.178], [4.044, 4.34, 10.795], [1.189, 4.68, 8.168], [5.832, 3.13, 6.51], [1.748, 0.274, 12.328], [2.469, 7.542, 7.549], [9.342, 5.638, 5.621], [0.992, 6.634, 11.866], [3.288, 0.782, 12.07], [9.357, 4.074, 6.068], [6.7, 7.83, 8.534], [0.802, 9.751, 7.548], [1.13, 6.42, 10.228], [0.252, 5.694, 9.029], [4.373, 0.968, 5.97], [9.897, 6.681, 8.029], [2.63, 5.498, 6.086], [7.818, 6.716, 10.766], [3.447, 0.871, 8.971], [9.603, 10.004, 12.143], [0.686, 9.838, 10.107], [5.891, 2.832, 11.929], [9.942, 6.103, 12.264], [7.42, 2.819, 6.79], [1.883, 1.278, 8.788], [2.11, 10.089, 15.812], [0.444, 3.66, 5.98], [4.423, 2.023, 8.406], [1.805, 4.212, 6.712], [0.62, 0.262, 8.787], [8.072, 1.611, 12.361], [3.784, 10.035, 8.11], [9.432, 7.019, 6.489], [6.34, 7.835, 6.956], [6.921, 9.672, 12.428], [9.616, 4.924, 9.931], [6.559, 6.755, 9.746], [1.912, 5.869, 12.932], [8.34, 2.939, 5.382], [7.462, 1.465, 7.723], [4.728, 2.69, 16.11], [3.729, 0.583, 10.529], [4.43, 3.576, 12.171], [8.837, 5.514, 11.219], [3.327, 3.272, 16.735], [3.541, 6.37, 7.134], [8.438, 3.956, 7.466], [7.844, 0.077, 10.191], [2.795, 9.296, 5.812], [7.454, 2.864, 11.516], [5.598, 9.187, 6.392], [10.036, 0.111, 14.889], [0.24, 7.899, 5.945], [0.645, 9.722, 11.713], [7.784, 3.191, 22.6], [6.174, 10.45, 14.799], [2.585, 6.571, 20.34], [7.471, 4.11, 18.04], [7.784, 10.192, 22.601], [3.946, 1.437, 23.097], [3.686, 4.968, 21.051], [1.28, 6.686, 24.192], [7.828, 1.439, 24.557], [10.312, 6.688, 22.798], [10.312, 3.188, 22.8], [7.662, 3.197, 20.262], [2.575, 4.937, 24.568], [1.281, 3.186, 24.193], [0.523, 6.758, 20.34], [7.726, 1.918, 16.164], [9.067, 1.382, 20.994], [7.828, 4.939, 24.555], [6.535, 3.186, 24.187], [3.454, 8.413, 20.856], [9.198, 4.937, 23.085], [5.461, 4.981, 18.21], [8.009, 6.101, 16.847], [7.522, 10.25, 20.482], [0.134, 1.437, 24.613], [1.59, 7.083, 15.498], [0.151, 2.813, 15.36], [5.388, 1.436, 24.618], [5.167, 8.142, 13.804], [3.836, 3.592, 18.341], [1.281, 10.186, 24.193], [0.134, 4.938, 24.614], [2.534, 6.69, 22.611], [6.708, 1.498, 19.982], [2.993, 3.225, 20.305], [8.92, 4.87, 20.872], [9.046, 3.127, 16.934], [10.31, 10.186, 22.802], [10.16, 1.266, 17.388], [6.095, 9.617, 17.472], [5.059, 10.187, 22.805], [6.535, 6.686, 24.186], [2.575, 1.44, 24.57], [5.388, 8.436, 24.618], [4.928, 8.4, 18.525], [9.198, 1.437, 23.085], [0.838, 9.9, 20.031], [2.533, 3.191, 22.61], [7.785, 6.69, 22.6], [10.236, 5.126, 19.315], [9.503, 3.055, 19.07], [2.576, 8.439, 24.567], [3.947, 8.436, 23.096], [1.637, 1.767, 19.862], [10.249, 8.349, 19.267], [5.388, 4.936, 24.618], [7.827, 8.438, 24.555], [3.659, 10.049, 18.66], [2.78, 10.35, 20.402], [10.298, 1.119, 19.456], [0.134, 8.435, 24.615], [5.059, 3.186, 22.805], [8.844, 10.108, 18.947], [6.535, 10.185, 24.187], [9.198, 8.436, 23.085], [8.897, 8.515, 20.935], [5.847, 5.3, 16.179], [6.147, 8.841, 20.157], [5.059, 6.686, 22.804], [3.946, 4.936, 23.097], [2.533, 10.193, 22.611], [1.612, 4.592, 19.654], [8.152, 9.892, 16.336], [6.501, 3.369, 14.808], [9.003, 6.774, 18.679], [4.347, 10.495, 12.988], [1.832, 8.36, 16.769], [6.468, 6.816, 18.125], [0.52, 5.087, 14.864], [2.721, 4.554, 15.977], [0.051, 8.949, 17.278], [3.816, 8.185, 16.688], [4.021, 6.441, 14.704], [3.881, 1.469, 20.981], [10.084, 5.016, 17.252], [8.442, 4.552, 15.445], [2.403, 1.957, 16.756], [4.181, 6.443, 18.971], [7.228, 6.739, 20.433], [6.175, 4.538, 20.11], [8.311, 7.639, 15.811], [1.832, 7.678, 18.558], [4.406, 0.286, 16.367], [0.719, 1.036, 15.839]]}, "structure_after_r2SCAN": {"cell_angstrom": [10.5, 10.5, 30.0], "elements": "O O O O O O Si O Si Si Si O O O O O Si Si Si O O O O O O Si Si Si O O O Si O O O O Si O O O O Si O O O O Si Si O O Si Si O O Si O O O O O Si Si Si Si O O O Si O O O Si O O Hf O O Hf O Hf O O O Hf O Hf O O O O Hf O Hf Hf Hf Hf O O O O O O Hf O O O Hf O Hf O O O O Hf O O Hf Hf O O O Hf O O Hf O Hf O O O Hf Hf O O O Hf Hf O O O O Hf O O La La O O Nb O La O O O La O O O O O La O O O La Nb", "tags": "1011100110110100010100100110001000010111100100001000111100111110010101012111221222212211122121112112112221111211222212122112211221112212211122211111111111111111111111", "positions_angstrom": [[7.792, 2.645, 9.961], [5.072, 6.774, 6.679], [6.256, 5.178, 9.258], [8.048, 4.297, 11.975], [1.045, 8.251, 12.136], [7.881, 7.636, 6.342], [1.552, 8.604, 6.685], [5.026, 6.848, 10.382], [4.673, 5.36, 9.726], [4.148, 9.952, 6.517], [8.085, 0.038, 11.79], [4.615, 4.564, 13.362], [2.979, 3.093, 6.587], [3.326, 2.384, 12.411], [3.766, 5.393, 8.409], [9.77, 1.144, 8.774], [4.413, 2.364, 6.818], [5.634, 9.632, 13.45], [8.202, 1.289, 9.178], [4.031, 4.297, 10.728], [1.189, 4.68, 8.168], [5.832, 3.13, 6.51], [1.701, 0.306, 12.29], [2.469, 7.542, 7.549], [9.342, 5.638, 5.621], [0.985, 6.658, 11.838], [3.247, 0.791, 12.054], [9.357, 4.074, 6.068], [6.7, 7.83, 8.534], [0.802, 9.751, 7.548], [1.126, 6.442, 10.203], [0.252, 5.694, 9.029], [4.373, 0.968, 5.97], [9.897, 6.681, 8.029], [2.63, 5.498, 6.086], [7.818, 6.712, 10.748], [3.447, 0.871, 8.971], [9.567, 9.988, 12.103], [0.677, 9.824, 10.089], [5.872, 2.85, 11.929], [9.936, 6.116, 12.236], [7.42, 2.819, 6.79], [1.883, 1.278, 8.788], [1.993, 10.22, 15.637], [0.444, 3.66, 5.98], [4.423, 2.023, 8.406], [1.805, 4.212, 6.712], [0.62, 0.262, 8.787], [8.053, 1.603, 12.326], [3.784, 10.035, 8.11], [9.432, 7.019, 6.489], [6.34, 7.835, 6.956], [6.871, 9.672, 12.363], [9.621, 4.916, 9.921], [6.554, 6.748, 9.741], [1.917, 5.892, 12.878], [8.34, 2.939, 5.382], [7.462, 1.465, 7.723], [4.569, 2.785, 15.967], [3.723, 0.582, 10.522], [4.395, 3.582, 12.135], [8.831, 5.509, 11.202], [3.193, 3.373, 16.636], [3.541, 6.37, 7.134], [8.438, 3.956, 7.466], [7.83, 0.067, 10.16], [2.795, 9.296, 5.812], [7.432, 2.861, 11.504], [5.598, 9.187, 6.392], [9.879, 0.284, 14.763], [0.24, 7.899, 5.945], [0.613, 9.733, 11.696], [7.643, 3.387, 22.467], [6.126, 10.501, 14.716], [2.439, 6.747, 20.221], [7.373, 4.287, 17.976], [7.643, 10.388, 22.468], [3.804, 1.633, 22.964], [3.552, 5.153, 20.921], [1.139, 6.882, 24.059], [7.687, 1.635, 24.424], [10.171, 6.884, 22.666], [10.17, 3.384, 22.668], [7.541, 3.385, 20.111], [2.434, 5.133, 24.436], [1.14, 3.382, 24.06], [0.387, 6.949, 20.22], [7.597, 2.074, 16.129], [8.93, 1.567, 20.865], [7.686, 5.135, 24.422], [6.394, 3.382, 24.054], [3.325, 8.6, 20.704], [9.057, 5.133, 22.952], [5.314, 5.15, 18.14], [7.864, 6.247, 16.742], [7.39, 10.439, 20.358], [-0.007, 1.633, 24.48], [1.464, 7.201, 15.385], [0.038, 2.927, 15.277], [5.247, 1.632, 24.485], [5.139, 8.15, 13.733], [3.707, 3.738, 18.218], [1.14, 10.382, 24.06], [-0.008, 5.134, 24.482], [2.393, 6.886, 22.478], [6.594, 1.685, 19.824], [2.854, 3.405, 20.2], [8.802, 5.053, 20.744], [8.961, 3.265, 16.845], [10.169, 10.382, 22.669], [10.019, 1.41, 17.291], [5.944, 9.76, 17.38], [4.918, 10.383, 22.672], [6.393, 6.882, 24.053], [2.434, 1.636, 24.437], [5.246, 8.632, 24.485], [4.778, 8.568, 18.446], [9.057, 1.633, 22.952], [0.711, 10.07, 19.897], [2.392, 3.387, 22.477], [7.644, 6.886, 22.467], [10.117, 5.312, 19.195], [9.412, 3.231, 18.952], [2.434, 8.635, 24.434], [3.806, 8.632, 22.963], [1.498, 1.941, 19.78], [10.122, 8.536, 19.131], [5.246, 5.132, 24.485], [7.686, 8.634, 24.422], [3.486, 10.205, 18.512], [2.639, 10.548, 20.27], [10.173, 1.29, 19.344], [-0.008, 8.631, 24.482], [4.918, 3.382, 22.672], [8.711, 10.268, 18.824], [6.394, 10.381, 24.054], [9.057, 8.632, 22.952], [8.778, 8.71, 20.805], [5.717, 5.408, 16.101], [6.025, 9.017, 20.047], [4.918, 6.882, 22.671], [3.804, 5.132, 22.964], [2.392, 10.389, 22.478], [1.482, 4.771, 19.536], [8.033, 10.038, 16.276], [6.408, 3.494, 14.755], [8.884, 6.962, 18.532], [4.283, 10.49, 12.974], [1.724, 8.502, 16.63], [6.32, 6.978, 18.015], [0.379, 5.191, 14.814], [2.586, 4.653, 15.873], [-0.03, 9.196, 17.142], [3.689, 8.325, 16.56], [3.897, 6.503, 14.64], [3.758, 1.655, 20.846], [9.967, 5.178, 17.133], [8.336, 4.682, 15.35], [2.252, 2.069, 16.677], [4.024, 6.612, 18.845], [7.13, 6.922, 20.298], [6.044, 4.723, 20.012], [8.181, 7.776, 15.715], [1.683, 7.817, 18.41], [4.277, 0.4, 16.232], [0.585, 1.13, 15.751]]}, "run_times": ["melt and quench of 2 cells with the learned potential PET-MAD, 64 runs (166 atoms): 2,450 to 6,468 s each on 4 vCPUs (AMD EPYC, Intel Xeon).", "r²SCAN relaxation, 128 runs (166 atoms): 124 to 1,191 s each on 16 vCPUs (AMD EPYC, Intel Xeon).", "HSE06 single point, 4 runs (166 atoms): 526 to 824 s each on 16 vCPUs (AMD EPYC, Intel Xeon)."]}